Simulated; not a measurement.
{"formula": "Pb3O4", "space_group": "P4_2/mbc", "property": "the gap and the moments in a hybrid functional", "method": {"name": "a hybrid functional, starting from the crystal as relaxed in r²SCAN", "program": "dft", "settings": {"hybrid": "r2SCANh"}, "run_in": "r²SCANh", "as_run": ["The DFT code calculated the crystal as relaxed in r²SCAN, with no atom moved, in r²SCANh, which has 10% exact exchange at every range, with the rest of exchange and correlation from r²SCAN."], "in_general": "Bands and any moments are made self-consistent in the hybrid from the ground state's magnetic order, with atoms held and without spin–orbit coupling. The less a crystal screens, the more exact exchange it needs. In our tests against 125 nonmagnetic solids' measured gaps, HSE06 was mostly nearer where PBE0 gave under 5 eV, which averaged 0.5 too wide. PBE0 was nearer above. Beyond 6.5 eV both fell short. The DFT code gives the levels and the moments, and our own scripts find the band edges among them.", "caveats": ["Spin–orbit coupling, which is left out, may narrow this gap. In our tests on 186 insulators with lead, pooled over methods from PBE and r²SCAN to hybrids and G₀W₀, it took 0.3 eV off the gap in the median, and up to 1.4."]}, "notes": ["The DFT code calculated the crystal as relaxed in r²SCAN, with no atom moved, in r²SCANh, which has 10% exact exchange at every range, with the rest of exchange and correlation from r²SCAN."], "values": {"band_gap_by_r²SCANh_in_eV": 2.1}, "structure": {"cell": {"a": 8.902, "c": 6.631}, "sites": [["Pb", "4d", 0, 0.5, 0.25], ["Pb", "8h", 0.1453, 0.1641, 0], ["O", "8g", 0.3289, 0.8289, 0.25], ["O", "8h", 0.0945, 0.6342, 0]], "relaxed_in": "r²SCAN", "starting_structure": "a measured one from the Crystallography Open Database"}, "notes_on_the_results": {"notes": ["Band gap (r²SCANh): 2.10 eV, indirect, from M to Γ. The least direct gap is 2.18 eV, at Γ. Spin–orbit coupling, which is left out, may narrow this gap. In our tests on 186 insulators with lead, pooled over methods from PBE and r²SCAN to hybrids and G₀W₀, it took 0.3 eV off the gap in the median, and up to 1.4. r²SCAN's own gap is 1.52 eV, and its least direct gap is 1.60 eV."]}, "run_times": {"this_calculation": ["r²SCANh single point (28 atoms, 16 k-points): 15 s on 16 vCPUs (AMD EPYC)."]}}